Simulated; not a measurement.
{"step": "CH3CHCH* → CH3CHC* + H*", "face": "Co(0001)", "about": "Part of a network of reactions for the thermal atomic layer deposition of Co on itself. The slab was cut from the crystal at rev-vdW-DF2's lattice (a = 2.478, c = 4.003 Å), and is 6.0 Å thick, with its lowest 50% of atoms held. It's a magnet in rev-vdW-DF2, with up to 1.7 μB on an atom, and the learned potentials that proposed its structures take no spin. In rev-vdW-DF2's tests of this slab with Cl, CO and an adatom, a finer k-mesh than the energies' moved an energy of adsorption by up to 0.02 eV (1.2%), a wider cell (where the site was the same) by 0.01 eV (0.7%), and more held layers by 0.02 eV (0.9%), where the percentages are of those energies' mean size. r²SCAN+rVV10 makes the clean slab a stronger magnet than rev-vdW-DF2 does (1.80 μB an atom against 1.67), and can stand apart on it: counted from CH₄ and H₂, it puts a C atom 0.67 eV higher, against at most 0.13 on the pure metals without spin.", "method": "Plane-wave PAW DFT in our DFT code. rev-vdW-DF2 made the structures and vibrations, from starts that learned potentials proposed, and r²SCAN+rVV10, optB88-vdW and RPBE are single points on those structures. optB88-vdW is close kin to rev-vdW-DF2, so their agreement shows little, and RPBE has no dispersion, so it binds large fragments too weakly. A star marks what is adsorbed. Each fragment is alone in its cell on a clean face, where a film that grows is crowded and rough. Energies are electronic, with no zero-point energy unless they say so. The slab is Co64, with its lowest 32 atoms held, in a cell of 0.85 nm² by 22.5 Å, with a dipole correction. Its k-mesh is 2×2 shifted for structures and 3×3 shifted for energies, which are extrapolated from a Gaussian smearing of 0.2 eV. Each energy had a search for lower electronic states. rev-vdW-DF2's also tested for a magnet, and the other methods have spin only where it found one. Wavenumbers are with the slab held still, so by the reduced mass the stretch of a bond to one of its atoms is too low, by up to about half where that atom is much the lighter. Reactants and products are each at their lowest found, and apart, from runs that aren't among those timed here. Atoms count as bonded within 1.22 times the sum of their covalent radii plus 0.1 Å, and hollows of different stacking aren't told apart.", "search": "The learned potential PET-MAD began 18 scans and 40 guesses with the bonds half made, and refined the lowest, which it also tried at 24 other places. Another learned potential climbed from 32 copies of the lowest tops. DFT tried 3 of the lowest paths, and a lower one may exist. Moves between sites and conformers are taken to be faster than the step. One calculator jumped between all these structures, which is the likely cause of any warning on its trajectory's energy.", "known_errors": ["Against 15 barriers of small molecules on Ru, Rh, Ir and NiAl, derived from measurements (three are those of functionals that match molecular beams, one of them RPBE), the mean absolute error was 0.41 eV (46% of the mean size) in rev-vdW-DF2, 0.50 (55%) in r²SCAN+rVV10, 0.35 (39%) in optB88-vdW and 0.16 (18%) in RPBE. On average rev-vdW-DF2 put the 7 from the gas 0.56 eV (77%) too low, the 5 splittings on the surface 0.29 eV (31%) too low and the 3 recombinations 0.28 eV (22%) too high. In rev-vdW-DF2, 29 differences between them of over 0.2 eV (0.87 on average) were 58% off, and 86% had the right sign. So rev-vdW-DF2 missed our pass mark (0.2 eV and 25%, with differences under 50% off and 85% right in sign). RPBE met it. Trends between faces are barely tested. No measured case had a halogen, a precursor or a large ligand, or was on Mo or a silicide.", "A random 162 steps were searched again on PET-MAD alone, about three times as hard and from another seed. In rev-vdW-DF2 its top was over 0.1 eV lower (about 14% of a typical barrier) in 24, and that much higher in 11. Only 10 of the lower ones were converged saddles that lead to the products, and those were at most 0.5 eV lower.", "As a test of the program alone, VASP made r²SCAN+rVV10 single points on the same structures for 1099 steps of smaller fragments without spin. Its barriers differed from our DFT code's by a mean 0.004 eV (0.6% of their mean size), and by at most 0.03."], "outcome": "The top is a saddle that was converged on DFT's forces, with a negative curvature along its mode. DFT relaxations from its two sides gave the structures before and after it. Those could stop at 0.05 eV/Å, so either may be a shelf and no true minimum.", "top_above_the_reactants_eV": {"rev-vdW-DF2": 0.25, "r²SCAN+rVV10": 0.41, "optB88-vdW": 0.27, "RPBE": 0.31, "range": "0.16 eV, 52% of their mean size (0.16 eV without RPBE)"}, "reaction_energy_eV": {"rev-vdW-DF2": -0.31, "r²SCAN+rVV10": -0.2, "optB88-vdW": -0.3, "RPBE": -0.27, "range": "0.11 eV, 41% of their mean size (0.11 eV without RPBE)", "signs": "agree"}, "rates": {"about": "By transition-state theory, at kT/h over the highest in free energy of the top and the two sides, with no tunnelling, diffusion or count of equivalent paths. Where two fragments meet, a constant is per site, and is to be multiplied by both coverages. The adsorbate's atoms vibrate harmonically on a rigid slab, with imaginary modes and those under 50 cm⁻¹ raised to that, which understates the entropy of what is loosely bound.", "°C": [200, 300, 400], "forward": {"rev-vdW-DF2_zero_point_change_to_the_top_eV": -0.1, "rev-vdW-DF2_prefactor_over_the_top_at_300_°C_per_s": "9.0e+12", "log10_rate_constant_per_s": {"rev-vdW-DF2": [11.3, 11.7, 11.9], "r²SCAN+rVV10": [9.6, 10.2, 10.7], "optB88-vdW": [11.1, 11.4, 11.7], "RPBE": [10.6, 11.1, 11.4], "range": [1.7, 1.5, 1.2], "range_without_RPBE": [1.7, 1.5, 1.2]}}, "backward": {"rev-vdW-DF2_zero_point_change_to_the_top_eV": -0.03, "rev-vdW-DF2_prefactor_over_the_top_at_300_°C_per_s": "1.2e+13", "log10_rate_constant_per_s": {"rev-vdW-DF2": [7.4, 8.4, 9.2], "r²SCAN+rVV10": [6.8, 7.9, 8.7], "optB88-vdW": [7.2, 8.3, 9.0], "RPBE": [7.1, 8.2, 9.0], "range": [0.6, 0.5, 0.5], "range_without_RPBE": [0.6, 0.5, 0.5]}}}, "in_rev-vdW-DF2": {"apart": {"CH3CHCH*": "C to 3 Co; H to 1 Co; C to 1 Co", "CH3CHC*": "C to 3 Co; C to 1 Co", "H*": "H to 3 Co"}, "along_the_path": {"before": {"eV_against_the_top_on_the_structures_mesh": -0.23, "parting_C1–H2_Å": 1.16, "bonded": "C to 3 Co; H to 1 Co; C to 1 Co"}, "top": {"eV_against_the_top_on_the_structures_mesh": 0.0, "parting_C1–H2_Å": 1.6, "bonded": "C to 3 Co; H to 1 Co; C to 1 Co"}, "after": {"eV_against_the_top_on_the_structures_mesh": -0.55, "parting_C1–H2_Å": 2.86, "bonded": "C to 3 Co; H to 3 Co; C to 1 Co"}}, "at_the_top": {"bonds_to_the_slab_Å": {"C1–Co(s)": [1.85, 1.9, 1.95], "H2–Co(s)": [1.51], "C3–Co(s)": [2.21]}, "own_bonds_Å": {"C1–C3": 1.4, "C3–H4": 1.1, "C3–C5": 1.51, "C5–H6": 1.1, "C5–H7": 1.1, "C5–H8": 1.1}, "bader_charge_e": -0.5, "bader_charges_e": {"C1": -0.48, "H2": -0.05, "C3": -0.08, "H4": 0.04, "C5": 0.03, "H6": 0.02, "H7": 0.0, "H8": 0.01}, "work_function_eV": {"clean": 5.21, "with_it": 4.62}, "d_band_centre_of_the_bonded_atoms_when_clean_eV": -1.39, "moment_of_the_cell_μB": {"clean": 106.89, "with_it": 104.79}, "largest_move_of_a_slab_atom_Å": 0.09, "wavenumbers_cm-1": "722i 98 102 188 243 258 378 384 468 611 765 909 996 1045 1222 1345 1384 1414 1439 1876 2913 2973 2999 3015", "structure_Å": "C1 0.00 0.00 1.26; H2 0.01 1.57 1.57; C3 0.81 -0.62 2.22; H4 0.50 -1.62 2.56; C5 1.77 0.09 3.13; H6 2.68 -0.51 3.29; H7 2.07 1.07 2.72; H8 1.30 0.26 4.11; Co(s) 0.03 1.41 0.07; Co(s) 1.31 -0.81 0.07; Co(s) -1.24 -0.78 0.05"}}, "run_times": ["a search for a fragment's poses with the learned potential PET-MAD (72 atoms): 296 s on 16 vCPUs (AMD EPYC).", "a search for a step's saddles with the learned potential PET-MAD (72 atoms): 714 s on 16 vCPUs (Intel Xeon).", "rev-vdW-DF2 search for a saddle and its ends in our DFT code, with the learned potential PET-MAD choosing the steps, 2 runs (72 atoms): 450 to 780 s each on 16 vCPUs (AMD EPYC).", "rev-vdW-DF2 relaxation of a slab in our DFT code (64 atoms): 82 s on 16 vCPUs (Intel Xeon).", "rev-vdW-DF2 single point on a slab in our DFT code, with a search for lower electronic states, 3 runs (64 to 72 atoms): 138 to 294 s each on 16 vCPUs (AMD EPYC, Intel Xeon).", "r²SCAN+rVV10 single point on a slab in our DFT code, with a search for lower electronic states, 2 runs (64 to 72 atoms): 241 to 817 s each on 16 vCPUs (AMD EPYC, Intel Xeon).", "optB88-vdW single point on a slab in our DFT code, with a search for lower electronic states, 2 runs (64 to 72 atoms): 277 to 1,250 s each on 16 vCPUs (Intel Xeon).", "RPBE single point on a slab in our DFT code, with a search for lower electronic states, 2 runs (64 to 72 atoms): 124 to 129 s each on 16 vCPUs (AMD EPYC).", "searches for saddles and their ends with a learned potential, and not DFT (72 atoms): 8 s on one shared H100.", "rev-vdW-DF2 force constants of an adsorbate by finite differences in our DFT code, 2 runs (72 atoms): 423 to 449 s each on 16 vCPUs (AMD EPYC)."]}